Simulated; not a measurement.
{"formula": "Zn2SnO4", "space_group": "Imma", "property": "self-trapping of a carrier as a small polaron", "of": {"carrier": "electron"}, "method": {"name": "r²SCAN supercell at one k-point, searched from several distortions in PBEsol, with the carrier's self-interaction avoided by taking its energy from an orbital of the distorted, neutral cell and its forces from a run with a twentieth of it", "program": "VASP 6.6.1, with our DFT code for the permittivities", "known_error": "In 34 cases in oxides and halides, of which only three were free holes, it agreed with measurement on whether a carrier traps itself."}, "notes": ["A starting distortion around a single atom was calculated for Sn and Zn, and for no other element.", "Only a few of the crystal's bonds and sites were distorted, so a trap elsewhere isn't ruled out.", "The values leave out spin–orbit coupling.", "The remaining notes are on the crystal's structure and ground state.", "The gap of an oxide of Zn, Cd, In or tetravalent Sn in r²SCAN is often half the real one."], "caution": "The crystal's structure or ground state is in some doubt; see the notes after the results.", "values": {"trapping_energy_eV": 0.0}, "structure": {"cell": {"a": 5.996, "b": 6.236, "c": 8.672}, "sites": [["Zn", "4c", 0.25, 0.25, 0.25], ["Zn", "4e", 0, 0.25, 0.641], ["Sn", "4a", 0, 0, 0], ["O", "8h", 0, 0.0168, 0.2348], ["O", "8i", 0.2332, 0.25, 0.0008]], "relaxed_in": "r²SCAN", "starting_structure": "a calculated one from the Materials Project"}, "ground_state": {"method": "r²SCAN", "program": "our DFT code", "energy_above_hull_meV_per_atom": 19, "magnetic_order": "none"}, "notes_on_the_results": {"notes": ["The supercell has 84 atoms, and its images lie 10.5 Å apart. In that cell, at one mean-value k-point, away from Γ, VASP relaxed four starting distortions with PBEsol, in which none bound the electron, and then the likeliest of them with r²SCAN. In r²SCAN, at that k-point, the undistorted cell's lowest empty orbital is 53% on O, 24% on Sn and 23% on Zn, counting only what lies within spheres about the atoms, which would miss much of it if it is s-like.", "No self-trapped electron was found. From the likeliest starting structure it spread too far to count as localised in both functionals, even when the forces that it exerts on the atoms were artificially increased. So the trapping energy is given as 0. A large polaron, wider than the cell, isn't ruled out.", "The remaining notes are on the crystal's structure and ground state.", "Learned potentials relaxed some other structures of this formula and put them higher, and DFT didn't calculate them, so one may still be lower."]}, "run_times": {"this_property": ["Our DFT code, r²SCAN single point (14 atoms, 4×4×4 k-mesh): 7 s on 4 vCPUs (AMD EPYC).", "Our DFT code, r²SCAN DFPT Γ-point phonons, permittivity and Born charges with their ground state (14 atoms, 5×5×5 k-mesh, further k-points of its own for the field's response): 59 s on 16 vCPUs (AMD EPYC).", "pydefect, finite-size charge corrections: 2 s on 4 vCPUs (AMD EPYC)."]}}